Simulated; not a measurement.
{"what": "Modifying a surface, as before an etch: added HCl, on Ge(110), with one H on each top Ge atom", "coverage": "4 HCl molecules in the cell, which is 2.9 per nm², or 2/3 for each (1×1) cell of the unreconstructed face", "series": "The coverage changes, through 1, 2, 3, 4 and 6 in the cell.", "method": "Plane-wave PAW DFT in our DFT code, with a smooth cutoff centred on 570 eV, a Γ-centred 3×3 mesh, a dipole correction, and Gaussian smearing of 0.02 eV, extrapolated to zero. Slabs and gases were relaxed in r²SCAN+rVV10. RPBE, rev-vdW-DF2 and HSE06 are single points on the r²SCAN+rVV10 structures and lattice, and of those only rev-vdW-DF2 has dispersion. The cell keeps the untreated lattice, so a modified layer can be strained. Energies have no zero-point, thermal or spin–orbit terms, and none is a barrier. Each slab's energy had a search for lower electronic states, spin-polarised ones included (a lighter one in HSE06). Each gas is the lowest of a few shapes, in each functional's own lowest spin, which needn't be the measured ground state.", "starting_surface": "Ge₆₀H₂₄, over 135.8 Å². The slab was cut from the bulk crystal, with 5 atomic layers and an H-capped back. The lowest layer and its H are held.", "search": "Basin hopping with short anneals, on the learned potentials PET-MAD-XS and PET-MAD-S (1.6), which have no spin, tried 7,925 structures, with the added atoms on the surface, in its bonds and beneath it. From the lowest, 400 more were tried on another learned potential. The lowest structures on like materials, with other added elements and at a lower coverage (with whole molecules added) were also tried here, first on a learned potential. The structure shown was missed by this coverage's own search, and made by adding whole molecules to a lower coverage's lowest. The surface's own atoms could move, but none was added or lost. A structure didn't count if a molecule had come off (but for a hydride that hydrogen bonds hold), if two like added atoms had bonded, if one lay among the held atoms, or if it stood over 6 Å above the starting top. DFT calculated 22 of them and relaxed 20, with PET-MAD-S choosing the optimiser's steps. The lowest in this cell needn't be the real surface's form, nor one that it can reach.", "known_errors": "This kind's check against measurements passed for structures, and missed for energies and levels. In r²SCAN+rVV10, 25 bond lengths of adatoms on metals, Si and Ge were off by a mean 1.3% (0.03 Å), and the commonest site was right in all 30 layers, though for I on Ni(100) the lowest structure was a rebuilt one, and not the measured overlayer. It overbound H, O, Cl and I on metals by a mean 12% of the bond to the free atom (0.41 eV in 14 cases, against a mark of 8%), and by 28% in the four with a halogen. On those 14, rev-vdW-DF2 erred by 12% and RPBE by 5%. They take the lowest calculated coverage, which can be below the measured one. In r²SCAN+rVV10, eight changes of a work function, ionisation energy or electron affinity were off by a mean 38% (0.51 eV, against a mark of 25%), and 11 of 12 measured signs were right. The largest error was 87% (2.6 eV), for O on diamond, where the search found a rebuilt layer that the real surface needn't have. No binding energy was checked on a semiconductor. Against nine measured enthalpies of reactions among main-group gases, the bare electronic energies were off by a mean 2% (0.16 eV) in r²SCAN+rVV10, 8% in RPBE, 5% in rev-vdW-DF2 and 2% in HSE06. Against four of tungsten's fluorides, which also lack spin–orbit coupling, r²SCAN+rVV10 overbound by a mean 7% (0.9 eV). Removal energies haven't been checked against measurements, and aren't etch rates. They can jump by several eV between coverages, with how well the hole heals. Of about 1,600 whose remaining atoms another calculation also reached, a fifth were over 10% lower with the rest in its lowest known form. RPBE's removal energies can be far below the others'. In one test each on Si, TiN and HfO₂, relaxing the slabs in RPBE at its own volume raised them by 1, 5 and 19% (up to 0.65 eV), which closed under a fifth of that difference. A second search, twice as hard and from another seed, ended over 0.05 eV a cell above or below the first in 3 of 78 plain overlayers, and in 33 of 76 rebuilt layers. Those 33 differed by a median 3% of the mean reaction energy (0.04 eV), and four by over 10%. On the same structures and one k-point, VASP differed from our DFT code by a mean 0.7% in both 173 reaction energies (0.01 eV) and 100 removal energies (0.03 eV). Lower structures can still have been missed. A rebuilt layer's shift of levels depends on the structure that its search ended in, which all the methods share. In 76 such layers a second search moved it by a mean 22% (0.24 eV) in r²SCAN+rVV10, and by up to 2 eV, with a change of sign. It moved 78 plain overlayers' shifts by a mean 4%, and seven of those by 0.05 to 0.5 eV.", "lowest_structure_in_r²SCAN+rVV10": "Back bonds broken in the cell: 3. Added atoms that lie beneath a neighbour, other than H on N, O or a halogen: 0. Atoms other than H, N, O, S and halogens that lie over 1.2 Å from the starting places that they best match: 2 Ge (up to 4.9 Å; 2 lifted by over 1.5 Å, and at most 3.9). Still whole: 1 of the 4 HCl.", "reaction_energies_eV (negative is downhill)": [{"reaction": "HCl(g) → HCl(surface, split or whole)", "mean_from_the_starting_surface": {"r²SCAN+rVV10": -0.33, "RPBE": -0.01, "rev-vdW-DF2": -0.3, "HSE06": -0.13}, "methods_on_its_sign": "too near zero to tell", "mean_from_3_to_4_in_the_cell": {"r²SCAN+rVV10": -0.29, "RPBE": 0.07, "rev-vdW-DF2": -0.27, "HSE06": -0.08}}], "taking_off_an_atom": {"about": "The energy to take one atom of the surface into the gas, alone or with ligands from within 5 Å. PET-MAD-S ranked up to 12 unlike atoms that have enough within that reach, mostly with only their own and the nearest others, and DFT relaxed what the easiest of those left behind. That had no further search, so each value is an upper bound on its reaction's energy in this cell. A lone atom was taken from a modified site. Bonds and moves are net changes, since a like atom can drop into the hole. Only these products were tried.", "from_this_surface": [{"leaves_as": "GeH₃(g)", "its_unpaired_electrons_in_r²SCAN+rVV10": 1, "energy_eV": {"r²SCAN+rVV10": 2.55, "RPBE": 2.1, "rev-vdW-DF2": 2.47, "HSE06": 2.46}, "methods_on_the_sign": "they agree", "bonds_cut": {"Ge–Ge": 1, "Ge–H": 2}, "net_bonds_gained_by_the_rest": {"Ge–H": 1}, "its_ligands": "It had 3 of its 3 ligands, but by the net change it left 1 of those behind, and took 1 from other atoms.", "atoms_tried": 11, "largest_move_of_the_rest_Å": 2.13}, {"leaves_as": "GeCl₂(g)", "its_unpaired_electrons_in_r²SCAN+rVV10": 0, "energy_eV": {"r²SCAN+rVV10": 4.27, "RPBE": 2.32, "rev-vdW-DF2": 3.32, "HSE06": 3.71}, "methods_on_the_sign": "they agree", "bonds_cut": {"Ge–Ge": 3, "Ge–H": 1, "Ge–Cl": 2}, "net_bonds_gained_by_the_rest": {"Ge–Ge": 1, "Ge–H": 1}, "its_ligands": "It had none of its 2 ligands, and took 2 from other atoms.", "atoms_tried": 10, "largest_move_of_the_rest_Å": 2.21, "with_the_rest_in_its_lowest_known_form": {"about": "Another calculation reached a lower structure of the remaining atoms, by taking GeCl₂ off the surface with added HCl (4 in the cell), in another structure of that surface. Getting there from this one may take several hops, which weren't calculated.", "energy_eV": {"r²SCAN+rVV10": 1.28, "RPBE": 0.57, "rev-vdW-DF2": 1.05, "HSE06": 0.89}}}], "from_the_starting_surface": [{"leaves_as": "GeH(g)", "its_unpaired_electrons_in_r²SCAN+rVV10": 1, "energy_eV": {"r²SCAN+rVV10": 5.27, "RPBE": 4.0, "rev-vdW-DF2": 4.51, "HSE06": 5.09}, "methods_on_the_sign": "they agree", "bonds_cut": {"Ge–Ge": 3}, "net_bonds_gained_by_the_rest": {"Ge–Ge": 2}, "its_ligands": "It had 1 of its 1 ligand already.", "atoms_tried": 2, "largest_move_of_the_rest_Å": 1.29, "doubts": ["Some of these results are doubtful; see the notes after them."], "notes_on_the_results": {"doubts": ["It has little or no gap in r²SCAN+rVV10, and the mesh was chosen for a slab with one."]}}], "gave_no_value": ["GeCl₄"]}, "the_modified_layer": {"about": "All in r²SCAN+rVV10, as means over each group. For the surface's own atoms, two numbers are the values before and after the modification. Bonds are judged by distance. A back bond joins two of the starting surface's atoms, other than H and terminal groups, and counts as broken once it's 25% longer or another atom has gone into it. ICOHP (more negative for a stronger covalent bond, and not a bond energy) and the bond order ICOBI come from our DFT code's own, still provisional projection, and compare only between bonds of the same elements. Bader's charges are left out where their basins are in doubt. Löwdin's depend on the projection, and show only trends.", "added_atoms": [{"atoms": "3 Cl, bonded to 1 Ge", "height_over_those_Å": 1.79, "Bader_charge_e": -0.58, "Löwdin_charge_e": -0.27, "Cl–Ge": {"length_Å": 2.21, "ICOHP_eV": -5.71, "ICOBI": 0.81}}, {"atoms": "1 Cl, bonded to 1 H", "height_over_those_Å": 0.5, "Bader_charge_e": -0.35, "Löwdin_charge_e": -0.2, "Cl–H": {"length_Å": 1.293, "ICOHP_eV": -7.75, "ICOBI": 0.88}}, {"atoms": "3 H, bonded to 1 Ge", "height_over_those_Å": 1.16, "Bader_charge_e": -0.3, "Löwdin_charge_e": -0.03, "H–Ge": {"length_Å": 1.532, "ICOHP_eV": -6.03, "ICOBI": 0.93}}, {"atoms": "1 H, bonded to 1 Cl", "height_over_those_Å": -0.5, "Bader_charge_e": 0.33, "Löwdin_charge_e": 0.25, "H–Cl": {"length_Å": 1.293, "ICOHP_eV": -7.75, "ICOBI": 0.88}}], "lowest_and_highest_added_atom_over_the_starting_top_Å": [-2.05, 3.6], "mean_distance_to_the_nearest_like_added_atom_Å": {"H": 3.53, "Cl": 4.47}, "the_surface's_atoms": [{"atoms": "3 Ge, bonded to 1 Cl of the added atoms", "rise_Å": -0.08, "Bader_charge_e": [0.31, 0.43], "change_of_Löwdin_charge_e": 0.21, "back_bonds_an_atom": {"before": 3.0, "kept": 3.0}, "kept_back_bonds": {"to": "Ge", "length_Å": [2.433, 2.433], "ICOHP_eV": [-5.32, -5.32], "ICOBI": [0.921, 0.881]}}, {"atoms": "2 Ge, bonded to 1 H of the added atoms", "rise_Å": -0.05, "Bader_charge_e": [0.0, 0.31], "change_of_Löwdin_charge_e": 0.07, "back_bonds_an_atom": {"before": 4.0, "kept": 3.0, "broken": 1.0}, "kept_back_bonds": {"to": "Ge", "length_Å": [2.447, 2.434], "ICOHP_eV": [-5.26, -5.33], "ICOBI": [0.892, 0.906]}}, {"atoms": "1 lifted Ge, bonded to 1 H of the added atoms", "rise_Å": 3.9, "Bader_charge_e": [0.31, 1.0], "change_of_Löwdin_charge_e": 0.21, "back_bonds_an_atom": {"before": 3.0, "kept": 1.0, "broken": 2.0}, "kept_back_bonds": {"to": "Ge", "length_Å": [2.432, 2.407], "ICOHP_eV": [-5.32, -5.43], "ICOBI": [0.921, 0.96]}}], "broken_back_bonds_in_the_cell": 3, "held_by_hydrogen_bonds_alone": {"HCl": 1}}, "levels_eV": {"about": "The edges are the highest filled and lowest empty levels on the mesh, from the vacuum over the top face. The whole slab's are often states of its untreated back, so the upper half's take only levels with a third or more of their weight above about the starting slab's middle, and can jump by 1 eV or more as a level crosses that share. They are a thin slab's, which may be surface states, and aren't the bulk's ionisation energy or electron affinity.", "edges": {"r²SCAN+rVV10": {"before": {"whole_slab": [-4.43, -3.41], "upper_half": [-4.43, -3.41]}, "after": {"whole_slab": [-5.15, -4.02], "upper_half": [-5.15, -4.02]}}, "HSE06": {"before": {"whole_slab": [-4.59, -3.19], "upper_half": [-4.59, -3.19]}, "after": {"whole_slab": [-5.34, -3.83], "upper_half": [-5.34, -3.83]}}}, "rise_of_the_vacuum_level_over_the_held_atoms'_potential": {"r²SCAN+rVV10": 0.69, "RPBE": 0.67, "rev-vdW-DF2": 0.66, "HSE06": 0.72}}, "other_structures": {"others_that_r²SCAN+rVV10_relaxed_to_within_0.01_to_0.2_eV_a_cell": 1, "some_with_other_sites_or_bonds (which needn't be the next lowest)": [{"r²SCAN+rVV10_energy_above_this_one_eV_a_cell": 0.13, "added_atoms": "4 Cl bonded to 1 Ge; 4 H bonded to 1 Ge. Broken bonds of the surface's own: 4."}]}, "structure": {"about": "Relaxed in r²SCAN+rVV10, in Cartesian Å, and without its 48 deepest atoms.", "cell": [[12.0, 0.0, 0.0], [0.0, 11.313, 0.0], [0.0, 0.0, 30.0]], "added": ["H 10.30 1.73 16.05", "Cl 7.09 3.98 14.09", "H 8.06 4.68 13.59", "Cl 2.05 0.24 12.92", "Cl 8.09 9.74 12.87", "Cl 9.99 5.80 12.87", "H 8.04 3.42 10.46", "H 9.92 0.90 10.39"], "others": ["H 10.51 4.11 15.34", "H 0.50 2.63 15.30", "Ge 10.99 2.69 15.09", "Ge 10.52 2.04 12.82", "H 10.66 0.52 12.67", "H 11.93 9.34 12.50", "H 2.02 6.23 12.48", "H 4.03 9.35 12.46", "H 4.03 3.71 12.45", "H 6.01 6.18 12.45", "H 5.47 0.20 12.40", "H 9.12 2.45 12.36", "H 0.87 4.16 12.27", "H 7.26 1.79 11.70", "Ge 0.20 3.07 11.42", "Ge 5.90 1.21 11.33", "Ge 0.02 8.49 11.23", "Ge 2.01 7.09 11.21", "Ge 4.00 8.48 11.20", "Ge 4.11 2.82 11.20", "Ge 5.97 7.07 11.20", "Ge 2.06 1.52 11.12", "Ge 7.97 8.44 11.11", "Ge 10.02 7.12 11.08", "Ge 12.00 4.22 9.26", "Ge 2.00 5.65 9.24", "Ge 11.99 9.91 9.24", "Ge 5.98 11.31 9.23", "Ge 4.02 4.25 9.22", "Ge 4.00 9.89 9.22", "Ge 2.00 0.00 9.22", "Ge 6.01 5.67 9.20", "Ge 8.00 4.27 9.18", "Ge 9.98 11.29 9.17", "Ge 7.98 9.91 9.16", "Ge 10.01 5.64 9.16"]}, "beyond_DFT": {"method": "The RPA is exact exchange and the random-phase approximation's correlation on PBEsol's orbitals, in our DFT code, as single points without spin on the r²SCAN+rVV10 structures, and rSE adds renormalised single excitations. The slabs have one shifted k-point, or 2×2 where that needed a large correction, and 10 Å or more of vacuum, and the response a cutoff of 200 eV, with our DFT code's own corrections for the mesh and that cutoff. A 2×2 mesh moved three such energies by at most 2%, and six with large corrections by 1 to 22% (about 0.02 eV at most). 400 eV moved three on Si(100) by about 1%. These values haven't been checked against measurements.", "k_mesh": "2×2", "reaction": "HCl(g) → HCl(surface, split or whole)", "mean_from_the_starting_surface_eV": {"RPA": -0.19, "RPA+rSE": -0.35}}, "run_times": ["r²SCAN+rVV10 relaxation of the starting surface in our DFT code, with other functionals' single points (84 atoms): 1,181 s on 16 vCPUs (AMD EPYC).", "r²SCAN+rVV10 relaxations of a gas in our DFT code, with other functionals' single points, 4 runs (2 to 4 atoms): 227 to 582 s each on 8 vCPUs (AMD EPYC).", "relaxations with the treatment undone, on the learned potential PET-MAD-S (1.6): 28 s on 16 vCPUs (AMD EPYC 9755).", "r²SCAN+rVV10 relaxations of the surfaces that products leave behind, in our DFT code, with other functionals' single points, 4 runs (82 to 89 atoms): 1,481 to 8,347 s each on 16 vCPUs (AMD EPYC, AMD EPYC 9755).", "HSE06 single points in our DFT code, from r²SCAN+rVV10's states, 3 runs (84 to 92 atoms): 78 to 156 s each on one H100.", "a look for atoms to remove, on the learned potential PET-MAD-S (1.6): 17 s on 16 vCPUs (Intel Xeon).", "basin hopping on the learned potentials PET-MAD-XS and PET-MAD-S (1.6), 2 runs (92 atoms): 2,016 to 2,293 s each on 16 vCPUs (AMD EPYC).", "random changes to structures, with no calculation, 2 runs: 7 s each on 4 vCPUs (AMD EPYC).", "relaxations with a learned potential, and not DFT, 5 runs (92 atoms): 1 to 19 s each on one shared H100.", "r²SCAN+rVV10 relaxations of a coverage's candidates in our DFT code, with other functionals' single points, 2 runs (92 atoms): 2,034 to 4,229 s each on 16 vCPUs (AMD EPYC, AMD EPYC 9755).", "the RPA on PBEsol's orbitals, in our DFT code, 5 runs (2 to 92 atoms): 12 to 2,004 s each on one H100."]}